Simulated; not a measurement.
{"series": "Ti(CH3)I3* → TiI3* + CH3*, on the clean faces of conductors", "what_changes": "the face", "about": "These values are gathered from the members' own records, and the series may have further members that aren't given here. A pair of members is compared in the methods that have both. The methods disagree on it if two put it in opposite orders, each by more than any stated margin, and it's otherwise too close to tell if one is within that margin. Signs are counted likewise. A percentage is null where the mean size is within the margin. Agreement between methods doesn't show that they're right.", "quantities": [{"quantity": "the reaction's energy, in eV", "methods_and_checks": ["Plane-wave PAW DFT. rev-vdW-DF2 made the structures and vibrations, from starts that learned potentials proposed, and r²SCAN+rVV10, optB88-vdW and RPBE are single points on those structures. optB88-vdW is close kin to rev-vdW-DF2, so their agreement shows little, and RPBE has no dispersion, so it binds large fragments too weakly. A star marks what is adsorbed. Each fragment is alone in its cell on a clean face, where a film that grows is crowded and rough. Energies are electronic, with no zero-point energy unless they say so. Against 9 binding energies of H, O and small molecules on Ru, Rh and Ir, derived from measurements, the mean absolute error was 0.33 eV (29% of the mean size) in rev-vdW-DF2, 0.49 (43%) in r²SCAN+rVV10, 0.33 (29%) in optB88-vdW and 0.29 (25%) in RPBE. In rev-vdW-DF2, all of them were too strong. RPBE's error is mostly that of NH₃ and two alkanes, which it binds too weakly or not at all. In rev-vdW-DF2, 7 differences between them of over 0.2 eV (0.61 on average) were 25% off, and 100% had the right sign. So rev-vdW-DF2 missed our pass mark (0.2 eV and 25%, with differences under 50% off and 85% right in sign). Trends between faces are barely tested. No measured case had a halogen, a precursor or a large ligand, or was on Mo or a compound. In all 26 whole reactions that were checked against tabulated enthalpies (of metal halides, carbonyls and RuO₄), all four methods put the way from the gaseous precursor to the film too far uphill, by a mean 1.6 to 1.9 eV a molecule (47% to 57% of the mean size). Their spread doesn't show this error, and how it's shared among the steps is unknown."], "members": [{"member": "Al₃Ti(110)", "note": "Ti(CH3)I3* has a moment in r²SCAN+rVV10 that differs from rev-vdW-DF2's by over 2 μB, so that energy may include the slab's own magnetism.", "rev-vdW-DF2": 0.1, "r²SCAN+rVV10": 0.17, "optB88-vdW": 0.08, "RPBE": -0.11}, {"member": "γ-TiAl(110)", "rev-vdW-DF2": 0.19, "r²SCAN+rVV10": 0.28, "optB88-vdW": 0.17, "RPBE": -0.03}], "agreement": {"margin": 0.05, "all methods but RPBE": {"on_each_member's_sign": {"agree": 2, "disagree": 0}, "on_each_pair's_order": {"agree": 1, "disagree": 0}}, "all methods": {"on_each_member's_sign": {"agree": 0, "disagree": 1, "too_close_to_tell": 1}, "on_each_pair's_order": {"agree": 1, "disagree": 0}}, "r²SCAN+rVV10 against rev-vdW-DF2": {"on_each_member's_sign": {"agree": 2, "disagree": 0}, "on_each_pair's_order": {"agree": 1, "disagree": 0}, "mean_difference": 0.08, "mean_absolute_difference_as_percent_of_the_mean_size": 55.2, "mean_absolute_difference_in_changes_between_members_as_percent_of_their_mean_size": 22.2}, "optB88-vdW against rev-vdW-DF2": {"on_each_member's_sign": {"agree": 2, "disagree": 0}, "on_each_pair's_order": {"agree": 1, "disagree": 0}, "mean_difference": -0.02, "mean_absolute_difference_as_percent_of_the_mean_size": 13.8, "mean_absolute_difference_in_changes_between_members_as_percent_of_their_mean_size": 0.0}, "RPBE against rev-vdW-DF2": {"on_each_member's_sign": {"agree": 0, "disagree": 1, "too_close_to_tell": 1}, "on_each_pair's_order": {"agree": 1, "disagree": 0}, "mean_difference": -0.215, "mean_absolute_difference_as_percent_of_the_mean_size": 148.3, "mean_absolute_difference_in_changes_between_members_as_percent_of_their_mean_size": 11.1}}}, {"quantity": "the barrier, as the rise from the reactants to the highest of them, the top and the products, in eV", "methods_and_checks": ["Plane-wave PAW DFT. rev-vdW-DF2 made the structures and vibrations, from starts that learned potentials proposed, and r²SCAN+rVV10, optB88-vdW and RPBE are single points on those structures. optB88-vdW is close kin to rev-vdW-DF2, so their agreement shows little, and RPBE has no dispersion, so it binds large fragments too weakly. A star marks what is adsorbed. Each fragment is alone in its cell on a clean face, where a film that grows is crowded and rough. Energies are electronic, with no zero-point energy unless they say so. Against 15 barriers of small molecules on Ru, Rh, Ir and NiAl, derived from measurements (three are those of functionals that match molecular beams, one of them RPBE), the mean absolute error was 0.41 eV (46% of the mean size) in rev-vdW-DF2, 0.50 (55%) in r²SCAN+rVV10, 0.35 (39%) in optB88-vdW and 0.16 (18%) in RPBE. On average rev-vdW-DF2 put the 7 from the gas 0.56 eV (77%) too low, the 5 splittings on the surface 0.29 eV (31%) too low and the 3 recombinations 0.28 eV (22%) too high. In rev-vdW-DF2, 29 differences between them of over 0.2 eV (0.87 on average) were 58% off, and 86% had the right sign. So rev-vdW-DF2 missed our pass mark (0.2 eV and 25%, with differences under 50% off and 85% right in sign). RPBE met it. Trends between faces are barely tested. No measured case had a halogen, a precursor or a large ligand, or was on Mo or a silicide. In all 26 whole reactions that were checked against tabulated enthalpies (of metal halides, carbonyls and RuO₄), all four methods put the way from the gaseous precursor to the film too far uphill, by a mean 1.6 to 1.9 eV a molecule (47% to 57% of the mean size). Their spread doesn't show this error, and how it's shared among the steps is unknown."], "members": [{"member": "Al₃Ti(110)", "note": "Ti(CH3)I3* has a moment in r²SCAN+rVV10 that differs from rev-vdW-DF2's by over 2 μB, so that energy may include the slab's own magnetism. The top has a moment in r²SCAN+rVV10 that differs from rev-vdW-DF2's by over 2 μB, so that energy may include the slab's own magnetism.", "rev-vdW-DF2": 0.39, "r²SCAN+rVV10": 0.35, "optB88-vdW": 0.37, "RPBE": 0.3}, {"member": "γ-TiAl(110)", "note": "The top has a moment, but r²SCAN+rVV10 would make the whole slab a magnet. So that method ran without spin, and its energy includes rev-vdW-DF2's change with spin, of -0.00 eV. The top has a moment in RPBE that differs from rev-vdW-DF2's by over 2 μB, so that energy may include the slab's own magnetism.", "rev-vdW-DF2": 0.52, "r²SCAN+rVV10": 0.57, "optB88-vdW": 0.52, "RPBE": 0.44}], "agreement": {"margin": 0.05, "all methods but RPBE": {"on_each_member's_sign": {"agree": 2, "disagree": 0}, "on_each_pair's_order": {"agree": 1, "disagree": 0}}, "all methods": {"on_each_member's_sign": {"agree": 2, "disagree": 0}, "on_each_pair's_order": {"agree": 1, "disagree": 0}}, "r²SCAN+rVV10 against rev-vdW-DF2": {"on_each_member's_sign": {"agree": 2, "disagree": 0}, "on_each_pair's_order": {"agree": 1, "disagree": 0}, "mean_difference": 0.005, "mean_absolute_difference_as_percent_of_the_mean_size": 9.9, "mean_absolute_difference_in_changes_between_members_as_percent_of_their_mean_size": 69.2}, "optB88-vdW against rev-vdW-DF2": {"on_each_member's_sign": {"agree": 2, "disagree": 0}, "on_each_pair's_order": {"agree": 1, "disagree": 0}, "mean_difference": -0.01, "mean_absolute_difference_as_percent_of_the_mean_size": 2.2, "mean_absolute_difference_in_changes_between_members_as_percent_of_their_mean_size": 15.4}, "RPBE against rev-vdW-DF2": {"on_each_member's_sign": {"agree": 2, "disagree": 0}, "on_each_pair's_order": {"agree": 1, "disagree": 0}, "mean_difference": -0.085, "mean_absolute_difference_as_percent_of_the_mean_size": 18.7, "mean_absolute_difference_in_changes_between_members_as_percent_of_their_mean_size": 7.7}}}]}